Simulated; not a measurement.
{"material": "amorphous SiO₂/largely crystalline HfO₂ with an oxide layer of 50% Hg and 50% Mo", "family": "dipole layers between amorphous silica and largely crystalline hafnia", "design": {"dopant": "Mo", "codopant": "Hg", "share": 50}, "added_cations_1e14_per_cm2": {"Hg": 3.63, "Mo": 3.63}, "method": "Learned potentials made this structure. NEP89 quenched the two films, and PET-MAD relaxed them, and then, with every mass set to 25 u, melted the middle of the stack at 5000 K, held it at 3200 K for 4.5 ps, cooled it to 1400 K in 9 ps and then to 100 K, and relaxed it. r²SCAN at 500 eV (PAW, Γ point, dipole correction) then relaxed it for up to 12 steps, towards 0.12 eV/Å. Atoms tagged 0 stayed where the potentials put them, and those tagged 2 moved as one body. The undoped stacks' and crystalline oxides' values were calculated beforehand in the DFT code, with the same PAW files. A threshold shift is the vacuum step of a blank, which is the same stack with a layer of HfO₂, less this stack's.", "check_against_measurements": "This method missed its check: for six elements, differences between mean shifts were 0.32 V off, where 0.25 was allowed and predicting no change gives 0.44. That supports a large change's direction, and not its size. The other quantities are unchecked. No measured shift was compared for Hg. No measured shift was compared for Mo.", "limits": "There is no silicon channel, gate metal or fixed charge, and the layer was put at the interface by hand. The potentials have no explicit long-range electrostatics. PET-MAD's energies favour large dipoles more than r²SCAN's do, so it probably exaggerates differences between layers. The slab's free faces can set its gap. The melt's height is fixed by an assumed volume for each oxide, which the added thickness mostly repeats.", "note": "This is one small glass. Its step scatters from glass to glass by 0.6 to 1.2 V, depending on the layer, so only the mean of many is a prediction. A state's shares are as the DFT code divides it among the atoms, and another division would give other shares.", "zero_of_the_shifts": "The blank only adds HfO₂ to HfO₂, which should shift nothing, yet its vacuum step lies 0.26 ± 0.05 V from that of the stack with no layer, for an unknown cause. So the zero of these shifts is unsure by about that much, and those from the blank were mostly more negative than the measured ones.", "threshold_shift_of_all_cells_V": {"mean": -0.669, "standard_error": 0.073, "cells": 98, "mean_from_the_stack_with_no_layer": -0.416}, "r2SCAN": {"vacuum_step_hafnia_less_silica_eV": -1.442, "slab_gap_eV": 2.181, "highest_filled_state_shares": {"O": 0.95, "Si": 0.0, "Hf": 0.04, "Mo": 0.0, "Hg": 0.01}, "lowest_empty_state_shares": {"O": 0.43, "Si": 0.0, "Hf": 0.04, "Mo": 0.32, "Hg": 0.21}, "threshold_shift_V": -0.254, "largest_force_left_eV_per_angstrom": 2.353, "dopants": {"Hg": {"effective_coordination_number": 2.25, "oxygen_bond_angstrom": 2.053, "share_of_its_oxygens_on_Si": 0.11, "share_of_its_oxygens_on_Hf": 0.67}, "Mo": {"effective_coordination_number": 3.93, "oxygen_bond_angstrom": 1.796, "share_of_its_oxygens_on_Si": 0.06, "share_of_its_oxygens_on_Hf": 0.62}}, "Si_O_Si_bridges": 46, "oxygens_on_one_Si": 4, "O_O_bonds": 0}, "structure_from_the_learned_potentials": {"cell_angstrom": [10.5, 10.5, 30.0], "elements": "O O O O O Si Si O O O O O O O Si O O Si O O O Si Si Si Si O O Si O O O Si O Si O O O O O O O Si O O O Si O Si O O Si Si O O Si O Si O O Si Si O O O Si O Si O O Si O Si O O O O Hf Hf O Hf Hf O O O O O O O O Hf O O Hf Hf O Hf O Hf Hf O O O Hf O Hf Hf O Hf O Hf O O O O Hf O Hf Hf O Hf O Hf O Hf O O O O O O O O O O O O O O O Hf Hf Hf O O Mo O Hg O Mo O O O Mo O Mo O O Hg O O O O Hg O O O Hg O", "tags": "000100001100000111100001011101001111100100100110101111101101001110011110211212212211111222212122211111211222112122121222111211122212112221212112111111111111111111111111", "positions_angstrom": [[8.595, 2.858, 5.252], [7.49, 2.323, 7.562], [4.572, 2.184, 7.846], [4.446, 6.804, 12.789], [8.938, 7.068, 8.503], [7.246, 3.088, 6.153], [4.482, 1.883, 6.257], [7.182, 4.684, 6.435], [7.282, 0.344, 11.164], [4.107, 0.298, 9.778], [0.291, 10.341, 7.916], [3.583, 8.041, 5.8], [9.866, 8.601, 6.21], [5.073, 6.066, 6.364], [10.054, 2.414, 5.854], [9.854, 4.818, 11.602], [1.844, 4.726, 11.816], [4.36, 1.861, 9.441], [3.123, 2.627, 10.194], [5.875, 2.416, 5.573], [7.478, 7.368, 6.402], [3.532, 6.531, 6.404], [8.811, 2.454, 8.484], [4.509, 8.256, 12.022], [6.568, 6.095, 6.938], [8.806, 3.769, 9.39], [1.917, 9.178, 10.194], [4.275, 2.201, 13.213], [2.935, 6.519, 7.924], [3.506, 5.051, 9.945], [10.207, 0.818, 5.516], [3.209, 9.513, 6.387], [4.057, 3.616, 12.407], [0.677, 8.882, 11.181], [0.938, 9.868, 12.458], [3.077, 1.164, 12.798], [9.04, 1.159, 9.395], [2.65, 5.409, 5.59], [6.499, 6.269, 8.559], [5.771, 2.278, 10.132], [4.184, 0.282, 6.012], [2.167, 3.931, 6.131], [0.949, 5.656, 9.576], [8.343, 9.506, 8.029], [10.048, 2.59, 7.464], [7.655, 6.835, 9.561], [5.733, 1.657, 12.719], [9.527, 10.202, 8.926], [7.702, 5.695, 10.706], [0.786, 3.398, 5.428], [3.135, 3.988, 11.138], [2.336, 10.271, 13.233], [9.909, 9.365, 10.264], [4.285, 8.279, 10.4], [0.667, 5.674, 11.19], [2.064, 4.099, 7.766], [3.374, 9.371, 9.577], [3.343, 9.07, 12.774], [1.741, 9.798, 5.792], [8.502, 4.294, 10.887], [8.673, 8.107, 7.234], [3.147, 9.31, 7.99], [0.584, 7.277, 11.562], [5.928, 8.934, 12.37], [7.322, 9.269, 11.592], [3.262, 2.797, 5.726], [2.335, 5.307, 8.836], [7.361, 8.234, 10.33], [1.495, 9.147, 17.568], [6.666, 1.83, 11.413], [8.536, 9.046, 12.65], [0.245, 10.005, 6.326], [3.954, 2.697, 24.682], [1.897, 6.542, 14.263], [5.041, 1.082, 18.849], [1.512, 2.696, 24.742], [6.456, 2.572, 19.434], [2.661, 4.446, 24.316], [9.162, 7.946, 22.728], [9.049, 0.815, 20.603], [0.073, 6.195, 23.218], [9.202, 9.701, 24.678], [2.741, 1.274, 17.242], [4.465, 3.606, 17.974], [7.068, 4.435, 19.263], [6.611, 2.428, 17.105], [9.991, 4.563, 15.664], [9.202, 2.7, 24.68], [6.76, 2.698, 24.735], [2.66, 0.946, 24.316], [6.441, 0.948, 22.917], [0.203, 5.639, 20.975], [7.907, 4.447, 24.309], [1.741, 4.287, 20.716], [1.512, 9.694, 24.741], [0.075, 2.698, 23.212], [9.164, 0.954, 22.724], [2.974, 4.91, 17.718], [6.267, 10.07, 18.039], [4.304, 8.941, 18.504], [5.208, 9.718, 21.099], [7.604, 0.833, 18.977], [2.661, 7.944, 24.318], [7.937, 6.31, 20.955], [2.986, 9.774, 16.542], [5.323, 6.198, 23.208], [6.437, 4.448, 22.918], [7.908, 7.947, 24.31], [10.406, 0.627, 19.044], [4.057, 0.842, 20.644], [3.914, 0.948, 22.73], [4.073, 5.419, 15.542], [6.761, 6.198, 24.733], [3.954, 9.7, 24.687], [7.106, 8.075, 20.781], [3.912, 7.952, 22.731], [8.89, 4.654, 20.547], [7.91, 0.948, 24.307], [1.189, 0.947, 22.926], [0.076, 9.695, 23.211], [8.088, 2.678, 20.671], [1.53, 1.78, 18.792], [0.107, 2.896, 21.023], [5.323, 2.698, 23.209], [6.869, 8.359, 18.831], [3.854, 8.146, 15.516], [5.304, 2.471, 21.062], [1.187, 4.448, 22.93], [1.514, 6.195, 24.748], [3.957, 6.198, 24.684], [0.028, 9.843, 21.18], [6.762, 9.698, 24.736], [9.344, 7.165, 16.332], [7.951, 9.776, 21.052], [9.158, 4.454, 22.725], [3.91, 4.452, 22.728], [9.202, 6.197, 24.689], [2.26, 3.775, 16.081], [1.189, 7.942, 22.929], [4.602, 2.048, 16.691], [5.323, 9.699, 23.212], [0.929, 9.249, 19.515], [3.008, 5.542, 19.743], [6.439, 7.949, 22.919], [10.201, 6.567, 17.706], [1.438, 3.828, 18.682], [6.946, 7.544, 16.304], [2.417, 7.964, 20.162], [0.626, 3.276, 15.54], [9.433, 5.153, 18.484], [0.596, 2.623, 13.966], [2.424, 0.12, 19.72], [3.966, 7.417, 19.473], [1.408, 6.277, 17.294], [3.559, 6.71, 14.494], [2.139, 10.252, 14.816], [4.253, 6.518, 17.908], [8.578, 2.013, 16.909], [2.686, 2.476, 20.408], [4.96, 0.038, 16.472], [7.738, 3.063, 11.64], [5.215, 6.938, 20.664], [8.116, 9.563, 14.514], [7.586, 9.771, 16.421], [0.101, 1.964, 16.799], [10.028, 7.819, 18.969], [6.557, 5.366, 17.503], [4.382, 2.427, 14.784]]}, "structure_after_r2SCAN": {"cell_angstrom": [10.5, 10.5, 30.0], "elements": "O O O O O Si Si O O O O O O O Si O O Si O O O Si Si Si Si O O Si O O O Si O Si O O O O O O O Si O O O Si O Si O O Si Si O O Si O Si O O Si Si O O O Si O Si O O Si O Si O O O O Hf Hf O Hf Hf O O O O O O O O Hf O O Hf Hf O Hf O Hf Hf O O O Hf O Hf Hf O Hf O Hf O O O O Hf O Hf Hf O Hf O Hf O Hf O O O O O O O O O O O O O O O Hf Hf Hf O O Mo O Hg O Mo O O O Mo O Mo O O Hg O O O O Hg O O O Hg O", "tags": "000100001100000111100001011101001111100100100110101111101101001110011110211212212211111222212122211111211222112122121222111211122212112221212112111111111111111111111111", "positions_angstrom": [[8.595, 2.858, 5.252], [7.49, 2.323, 7.562], [4.572, 2.184, 7.846], [4.568, 6.776, 12.735], [8.938, 7.068, 8.503], [7.246, 3.088, 6.153], [4.482, 1.883, 6.257], [7.182, 4.684, 6.435], [7.306, 0.348, 11.18], [4.083, 0.272, 9.8], [0.291, 10.341, 7.916], [3.583, 8.041, 5.8], [9.866, 8.601, 6.21], [5.073, 6.066, 6.364], [10.054, 2.414, 5.854], [9.834, 4.778, 11.596], [1.808, 4.662, 11.781], [4.342, 1.828, 9.427], [3.086, 2.593, 10.154], [5.875, 2.416, 5.573], [7.478, 7.368, 6.402], [3.532, 6.531, 6.404], [8.811, 2.454, 8.484], [4.46, 8.24, 11.975], [6.568, 6.095, 6.938], [8.774, 3.77, 9.39], [1.885, 9.116, 10.154], [4.22, 2.107, 13.158], [2.935, 6.519, 7.924], [3.497, 5.03, 9.952], [10.207, 0.818, 5.516], [3.209, 9.513, 6.387], [4.008, 3.539, 12.378], [0.646, 8.828, 11.136], [0.875, 9.841, 12.389], [3.069, 1.027, 12.724], [9.048, 1.16, 9.399], [2.65, 5.409, 5.59], [6.499, 6.269, 8.559], [5.736, 2.248, 10.152], [4.184, 0.282, 6.012], [2.167, 3.931, 6.131], [0.943, 5.657, 9.57], [8.343, 9.506, 8.029], [10.048, 2.59, 7.464], [7.647, 6.844, 9.558], [5.72, 1.633, 12.739], [9.527, 10.202, 8.926], [7.704, 5.711, 10.712], [0.786, 3.398, 5.428], [3.102, 3.936, 11.103], [2.273, 10.171, 13.164], [9.866, 9.326, 10.255], [4.242, 8.226, 10.367], [0.642, 5.636, 11.176], [2.064, 4.099, 7.766], [3.35, 9.349, 9.565], [3.222, 8.909, 12.746], [1.741, 9.798, 5.792], [8.467, 4.29, 10.882], [8.673, 8.107, 7.234], [3.147, 9.31, 7.99], [0.563, 7.234, 11.579], [5.801, 9.05, 12.315], [7.251, 9.272, 11.594], [3.262, 2.797, 5.726], [2.335, 5.307, 8.836], [7.307, 8.236, 10.334], [0.888, 8.899, 17.321], [6.648, 1.817, 11.423], [8.349, 8.944, 12.746], [0.245, 10.005, 6.326], [3.301, 2.235, 24.485], [2.361, 5.776, 14.369], [4.45, 0.819, 18.7], [0.859, 2.234, 24.546], [5.89, 2.268, 19.282], [2.008, 3.984, 24.12], [8.509, 7.483, 22.531], [8.386, 0.373, 20.416], [-0.58, 5.733, 23.021], [8.549, 9.239, 24.482], [2.162, 1.008, 17.243], [4.196, 3.352, 18.112], [6.835, 4.025, 18.814], [6.087, 2.076, 16.959], [10.203, 4.49, 15.625], [8.549, 2.238, 24.484], [6.107, 2.236, 24.539], [2.007, 0.484, 24.119], [5.788, 0.486, 22.72], [-0.253, 5.209, 20.825], [7.254, 3.985, 24.113], [1.397, 3.976, 20.769], [0.859, 9.232, 24.544], [-0.578, 2.235, 23.015], [8.511, 0.492, 22.528], [2.682, 4.671, 18.026], [5.614, 9.83, 17.882], [3.741, 8.789, 18.249], [4.378, 9.133, 20.786], [6.974, 0.518, 18.856], [2.008, 7.482, 24.121], [7.626, 5.856, 20.574], [2.527, 9.512, 16.525], [4.67, 5.736, 23.011], [5.784, 3.986, 22.722], [7.255, 7.485, 24.113], [9.77, 0.246, 18.862], [3.449, 0.474, 20.463], [3.261, 0.486, 22.534], [5.005, 5.302, 15.389], [6.108, 5.736, 24.537], [3.301, 9.238, 24.491], [6.694, 7.51, 20.778], [3.259, 7.49, 22.534], [8.526, 4.134, 20.312], [7.258, 0.486, 24.111], [0.536, 0.485, 22.73], [-0.577, 9.233, 23.015], [7.519, 2.312, 20.53], [0.866, 1.503, 18.831], [-0.42, 2.488, 20.749], [4.67, 2.235, 23.012], [6.118, 7.956, 18.762], [3.708, 7.88, 15.486], [4.735, 2.067, 20.909], [0.534, 3.986, 22.734], [0.861, 5.733, 24.552], [3.304, 5.736, 24.488], [-0.655, 9.334, 20.932], [6.109, 9.236, 24.539], [8.816, 6.578, 16.005], [7.228, 9.358, 20.808], [8.506, 3.992, 22.529], [3.257, 3.99, 22.531], [8.549, 5.735, 24.493], [2.347, 3.483, 16.241], [0.536, 7.48, 22.732], [3.966, 1.879, 16.611], [4.67, 9.237, 23.016], [0.345, 8.886, 19.266], [2.666, 5.299, 19.935], [5.786, 7.487, 22.722], [9.956, 5.967, 17.337], [1.117, 3.58, 18.704], [7.391, 7.275, 17.449], [1.958, 7.684, 19.909], [0.652, 3.047, 15.651], [9.262, 4.611, 18.208], [0.68, 2.438, 14.084], [1.755, -0.202, 19.592], [3.65, 7.335, 19.519], [1.231, 5.971, 17.182], [3.913, 6.444, 14.485], [2.005, 10.121, 14.736], [3.938, 6.303, 18.026], [8.094, 1.774, 16.8], [2.136, 2.097, 20.39], [4.448, -0.078, 16.313], [7.696, 3.07, 11.649], [4.828, 6.465, 20.667], [7.676, 9.264, 14.584], [7.115, 9.527, 16.477], [-0.349, 1.937, 16.804], [9.66, 7.241, 18.561], [6.057, 4.628, 17.068], [4.186, 2.327, 14.727]]}, "run_times": ["melt and quench of 2 cells with the learned potential PET-MAD, 64 runs (168 atoms): 3,523 to 6,731 s each on 4 vCPUs (AMD EPYC, Intel Xeon).", "r²SCAN relaxation, 121 runs (168 atoms): 166 to 1,417 s each on 16 vCPUs (AMD EPYC, Intel Xeon).", "HSE06 single point, 3 runs (168 atoms): 482 to 1,076 s each on 16 vCPUs (AMD EPYC, Intel Xeon)."]}